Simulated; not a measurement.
{"formula": "Cu3N", "space_group": "Pm-3m", "property": "point defect", "of": {"defect": "Cr on Cu's site"}, "method": {"name": "r²SCAN supercell at one k-point, searched from several starting structures in PBEsol, corrected for its size, and set against HSE06's band edges", "program": "VASP 6.6.1, with our DFT code for the band edges and the permittivity, and pydefect 0.10.1 for the correction", "known_error": "Twenty-nine levels of Ti to Cu, nearly all in tetrahedral semiconductors, were 0.2 eV from measured ones on average, but both in gaps of over 3.5 eV were 0.8 too high; formation energies were 0.5 eV off for Schottky and Frenkel pairs, nearly all in halides, and a like calculation of neutral oxygen vacancies was 0.8 eV off."}, "notes": ["Aligned by the mean electrostatic potential, HSE06's valence-band top lies 0.70 eV below r²SCAN's, and its conduction-band bottom 0.09 eV below r²SCAN's, whose gap is 0.25 eV with the supercell's settings. Unless it is said below, a deep level stays put while those edges move, so its depth changes by that edge's shift.", "Where Cr has a partly filled d or f shell, its levels are less sure, since r²SCAN misplaces such a shell.", "Only the nearest neighbours are listed, so longer bonds may be left out."], "caution": "Some of these results are doubtful; see the notes after them.", "structure": {"cell": {"a": 3.788}, "sites": [["Cu", "3c", 0, 0.5, 0.5], ["N", "1b", 0.5, 0.5, 0.5]], "relaxed_in": "r²SCAN", "starting_structure": "a measured one from the Crystallography Open Database"}, "values": {"host_band_gap_eV": 0.87, "stable_charges": [0], "transition_levels": [], "formation_energy_with_fermi_level_at_valence_band_top_eV": {"0": 1.98, "-1": 3.73}, "formation_energy_with_fermi_level_in_mid_gap_eV": 1.98, "growth_for_these_energies": {"chemical_potentials_from_elements_at_0_K_eV": {"Cr": -1.73, "Cu": 0.0}, "in_equilibrium_with": ["the phases into which the crystal would decompose, in its place", "elemental Cu", "solid CrN from the Materials Project"]}, "unpaired_electrons": {"0": 5}}, "ground_state": {"method": "r²SCAN", "program": "our DFT code", "energy_above_hull_meV_per_atom": 242, "magnetic_order": "none"}, "notes_on_the_results": {"notes": ["Charges from +3 to −1 were calculated, in a supercell of 64 atoms whose images lie 10.7 Å apart. There, at one mean-value k-point, away from Γ, VASP relaxed 23 defect structures with PBEsol, and then, with r²SCAN, the best at each charge that the defect held. A relaxation stops, often at its first step in the second functional, once it is predicted to gain under 4 meV more in the first or 8 meV in the second, and that gain is counted. One that runs out of steps may have up to 50 meV left. The size correction (after Kumagai and Oba) uses a static permittivity of 12.9.", "The defect is neutral at every Fermi level, with no level in the gap.", "At a charge of 0, with five unpaired electrons and 84% of the atoms' spin on one Cr, it has 2 N at 2.00 Å, where Cu had 2 N at 1.89 Å.", "By these energies the crystal can't form from N₂ at 1000 K and 1 bar (−1.03 eV for N), so, of the growths that its competing phases allow, the one that needs the least of that gas is taken, whether or not it is the best. These energies put the crystal 238 meV per atom above its competing phases of other formulas, so it is taken as level with them, which narrows the chemical potentials' range or fixes them.", "These further numbers aren't settled. A state at a charge of +2 isn't counted, since some of the charge is in a band. If it is counted, then by r²SCAN's own states, at +3, +2, +1, 0 and −1, (+2/0) lies 0.11 eV above the valence-band top. A carrier in a wide orbital is counted from its band edge there, and moves with it from r²SCAN to HSE06. The energy of so spread a hole depends on the cell. At its one k-point, the perfect crystal's highest filled level lies 0.10 eV below the valence-band top.", "No growth is in equilibrium with so unstable a crystal. Its own atoms' chemical potentials are on average 0.24 eV higher than those that are used, and one element's may be several times that, which would shift the formation energies, but not the levels.", "The remaining notes are on the crystal's structure and ground state.", "Learned potentials relaxed some other structures of this formula and put them higher, and DFT didn't calculate them, so one may still be lower.", "In r²SCAN, a gap as narrow as this crystal's is often half the real one, or less."]}, "run_times": {"this_property": ["Our DFT code, r²SCAN single point (4 atoms, 256 k-points): 4 s on 4 vCPUs (AMD EPYC).", "Our DFT code, HSE06 single point with band energies (4 atoms, 256 k-points, bands at 1 k-point): 12 s on 16 vCPUs (AMD EPYC).", "Our DFT code, HSE06 single point (4 atoms, 256 k-points): 6 s on 16 vCPUs (AMD EPYC).", "Our DFT code, r²SCAN single point with band energies (4 atoms, 500 k-points, bands at 4 k-points): 5 s on 4 vCPUs (AMD EPYC).", "Our DFT code, r²SCAN DFPT Γ-point phonons, permittivity and Born charges with their ground state (4 atoms, 500 k-points, 5,324-point k-mesh for the density and further k-points of its own for the field's response): 89 s on 4 vCPUs (Intel Xeon).", "pydefect, finite-size charge corrections, 25 runs: 2 to 4 s each on 4 vCPUs (AMD EPYC), summing to 71 s.", "Its runs, timed or not, include those on the perfect crystal, and any on an element, but not those behind its hull of competing phases."]}}